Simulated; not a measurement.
{"formula": "Co3Ni4", "space_group": "I4/mmm", "property": "magnetic ground state among collinear orders", "method": {"name": "r²SCAN", "program": "dft", "known_error": "On metals of V to Ni other than oxides and halides in our tests, it told rightly whether a magnet has a net moment or is an antiferromagnet in 82 of 96, made strong magnets' net moments 14% too large on average, and gave moments to 13 of 22 that have no magnetic order. Its competing phases and elements may have used one too. Put on one zero, their energies agreed within 0.13 meV per atom in nine of ten, but about one magnetic run in fifty ended in another state."}, "notes": ["The moments are spins alone, and a site's is that within a sphere whose radius is about 0.4 of its atom's shortest bond.", "A label such as Co1 counts that element's sites, in the structure's order.", "Moments that are too large can reverse the polarisation's sign, as they do in iron.", "r²SCAN puts the magnetic metals Cr, Fe and Co too low in energy beside many of their compounds, so one that has been made can seem unstable, most of all where that element is among its competing phases.", "In our tests r²SCAN made most magnetic metals' net moments too large, a few by over half. A weak moment can be several times too large, and even a large one may not be real."], "caution": "Some of these results are doubtful; see the notes after them.", "values": {"magnetic_order": "ferromagnetic", "kind_of_order_is_decided_in_this_method": true, "net_moment_μB_per_formula_unit": 8.3, "magnetisation_T": 1.3, "site_moments_μB": {"Co1": 1.99, "Co2": 1.97, "Ni1": 0.74, "Ni2": 0.75}, "spin_polarisation_at_fermi_level_percent": -68, "list_of_orders": [{"order": "parallel spins", "energy_meV_per_magnetic_atom": 0}, {"order": "spins opposed in none of the Co2–Ni1 pairs at 2.46 Å, none of the Co2–Co2 pairs at 2.46 Å and all of the Ni1–Ni2 pairs at 2.48 Å (0.6 μB on Ni)", "energy_meV_per_magnetic_atom": 44}, {"order": "spins opposed in none of the Co2–Ni1 pairs at 2.46 Å, half of the Co2–Co2 pairs at 2.46 Å and none of the Ni1–Ni2 pairs at 2.48 Å", "energy_meV_per_magnetic_atom": 68}]}, "structure": {"cell": {"a": 2.459, "c": 24.513}, "sites": [["Co", "2a", 0, 0, 0], ["Co", "4e", 0, 0, 0.2855], ["Ni", "4e", 0, 0, 0.1434], ["Ni", "4e", 0, 0, 0.4287]], "relaxed_in": "r²SCAN", "starting_structure": "a calculated one from the Alexandria database"}, "ground_state": {"method": "r²SCAN", "program": "dft", "energy_above_hull_meV_per_atom": 19}, "notes_on_the_results": {"notes": ["By their coarse meshes of k-points, the list's energies can be several meV off.", "The polarisation is averaged over about 0.1 eV, and is negative since it favours the minority spin.", "This is the lowest state found from 35 collinear starts. The list's distances and energies, per Co or Ni atom, are from rougher runs with fewer k-points, on the structure relaxed from parallel spins. With the two compared states relaxed and with the full k-points, the best other state lies 43 meV per Co or Ni atom higher. The list leaves out further states, from +93 up."]}}